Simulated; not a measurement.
{"formula": "Sr3Y2BiCu3FeO12", "space_group": "Amm2", "property": "refractive index and optical absorption", "method": {"name": "r²SCAN+U by independent particles, moved to HSE06's gap, without excitons, local fields, phonons or spin–orbit coupling", "program": "dft", "known_error": "We have no test on magnets, and in our tests on 54 other crystals with direct gaps over 1.2 eV, it missed the refractive index measured below the gap by 3% on average."}, "notes": ["Spin–orbit coupling, which is left out, may change the gap and this spectrum.", "HSE06 can hold up moments and open a false gap in a compound that is really a metal, as many with one d electron or a mixed valence are.", "The onsets share the error of HSE06's gap. In our tests on 44 magnetic insulators of 3d metals, HSE06 missed the measured gap, mostly an edge of absorption, by 0.7 eV on average, and was usually too wide.", "Coordinates of k are in the reciprocal axes of the conventional cell.", "The remaining notes are on the crystal's structure and ground state.", "r²SCAN binds monovalent Cu in oxides too weakly against divalent Cu and the metal, by about 0.1 eV for each Cu atom in our test against measurement. So it makes Cu₂O unstable against CuO and Cu, though the real one is stable.", "r²SCAN+U can choose the wrong magnetic order, or give one to a crystal that really has none."], "caution": "Some of these results are doubtful; see the notes after them.", "values": {"refractive_index_at_long_wavelengths": 2.23, "electronic_permittivity": 4.99, "refractive_index_at_589_nm": 2.37, "refractive_index_at_589_nm_by_polarisation": {"along a": 2.49, "along b": 2.49, "along c": 2.08}, "birefringence_at_long_wavelengths": 0.298, "birefringence_at_589_nm": 0.41, "abbe_number": null, "onset_of_direct_absorption_at_1_per_μm_eV": 3.03, "onset_above_band_gap_eV": 0.51, "onset_of_direct_absorption_at_10_per_μm_eV": 3.27, "direct_absorption_at_589_nm_per_μm": 0, "efficiency_of_an_ideal_solar_cell_0.5_μm_thick_by_direct_absorption_percent": 3.3}, "structure": {"cell": {"a": 5.373, "b": 5.373, "c": 19.815}, "sites": [["Sr", "2a", 0, 0, 0], ["Sr", "2a", 0, 0, 0.3564], ["Sr", "2b", 0.5, 0, 0.5007], ["Y", "2a", 0, 0, 0.1806], ["Y", "2b", 0.5, 0, 0.6837], ["Bi", "2b", 0.5, 0, 0.8691], ["Cu", "2a", 0, 0, 0.7646], ["Cu", "2b", 0.5, 0, 0.0985], ["Cu", "2b", 0.5, 0, 0.2643], ["Fe", "2a", 0, 0, 0.583], ["O", "2a", 0, 0, 0.4876], ["O", "2a", 0, 0, 0.8782], ["O", "2b", 0.5, 0, 0.3784], ["O", "2b", 0.5, 0, 0.9748], ["O", "8f", 0.2476, 0.2478, 0.2502], ["O", "8f", 0.2489, 0.2484, 0.605]], "relaxed_in": "r²SCAN+U (U = 2.5 eV on Fe)", "starting_structure": "a calculated one from the Materials Project"}, "ground_state": {"method": "r²SCAN+U", "program": "dft", "energy_above_hull_meV_per_atom": 45, "magnetic_order": "ferrimagnetic", "kind_of_order_is_decided_in_this_method": false}, "notes_on_the_results": {"notes": ["Every transition is moved up by 1.96 eV, which makes the least direct gap 3.01 eV, as in HSE06. The band gap in HSE06 is 2.52 eV, and without phonons nothing is absorbed between the two. The calculated cell is nearly 2 copies of a smaller one, whose bands it folds together, so the least direct gap here may be an indirect gap of that smaller cell.", "The transition across r²SCAN+U's least direct gap, at the zone-boundary point k = (0.5, 0.5, 0.5) in this cell's folded zone, is weak: its Kane energy 2|p|²/m is 0.05 eV, as a mean over polarisations (0.00 along a, 0.00 along b and 0.16 along c). That is summed over the 2 transitions within about 0.03 eV of the lowest. The first transition at that point whose mean Kane energy is 1 eV or more lies 1.61 eV higher.", "Some polarisation reaches 1 per μm at 3.01 eV, and at 3.11 eV all of them do, a spread of 0.10 eV. By axis, it is first reached at 3.11 eV along a, 3.11 eV along b and 3.01 eV along c.", "Up to 10 eV, the mean ε₂, smoothed by 0.1 eV, has peaks of 5.2 at 3.4 eV and 5.0 at 5.3 eV.", "The mean index rises by 0.1331 from 656 to 486 nm, for an Abbe number of 10.3, which doesn't count, since with phonons the crystal would absorb some of that light across its indirect gap.", "Sunlight (AM1.5G) offers 6.0 mA/cm² above the band gap of 2.52 eV, of which a film 500 nm thick on a mirror, with no reflection at its front, absorbs 1.6 by direct transitions. With only the radiative loss of a perfect absorber with that gap, a film's efficiency would be 3.3%. That is as uncertain as the absorption near the edge.", "The shift exceeds the gap that it corrects, so the strength of the absorption near the edge is uncertain. Where that absorption is strong, the index is uncertain too, even at long wavelengths. In a magnet one shift for all transitions is crude, and those within an ion's own shell, which colour many such crystals, are missing. With Bi, spin–orbit coupling could lower the edge by anything from almost nothing to about 1.2 eV, and no value from this spectrum is corrected for that. If p, d or f levels of Bi form a band edge, spin–orbit coupling mixes them, which can brighten a weak or forbidden transition, though not one that parity forbids, and can shrink the spread between polarisations.", "The remaining notes are on the crystal's structure and ground state.", "The magnetic order is undecided, since the lowest states are too close to rank with confidence.", "The crystal has moments on Cu, which has no U, and in our tests on such compounds the gap in r²SCAN+U was typically a third of HSE06's."]}, "run_times": {"this_property": ["HSE06 single point with band energies (22 atoms, 36 k-points, bands at 4 k-points, spin-polarised): 74 s on 16 vCPUs (AMD EPYC).", "r²SCAN+U single point with independent-particle optics (22 atoms, 200 k-points, 100-point k-mesh for the optics, 201 bands, k·p interpolation between the k-points, spin-polarised): 2.0 min on 16 vCPUs (AMD EPYC).", "r²SCAN+U single point with independent-particle optics (22 atoms, 200 k-points, 1 k-point for the optics, 59 empty bands, spin-polarised): 95 s on 16 vCPUs (AMD EPYC).", "Together these used 77 vCPU-minutes."]}}